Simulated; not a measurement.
{"formula": "Sm(SeO3)Cl", "space_group": "Pnma", "property": "electronic permittivity and Born charges", "method": {"name": "HSE06 perturbation theory, with the ions held, on the structure from r²SCAN", "program": "our DFT code", "known_error": "In our tests of HSE06 on 19 crystals without moments, the electronic permittivity was typically 2% from the measured one, and at worst 35% too low, but no tested crystal had 4f in the core."}, "notes": ["The indices and the reflectance, at normal incidence, hold well below the gap and above the vibrations, and the polarisability is by Clausius and Mossotti's relation. A single permittivity is a mean over directions, and the single index and the reflectance follow from the mean electronic permittivity. The principal indices are listed lowest first, and the birefringence is their spread.", "Tensors have x along a and y in the plane of a and b, and a Born tensor is that of the atom at its site's listed position, with a row for each direction of the field. An element's sites are numbered in the structure's order.", "The structure's stability wasn't tested in HSE06.", "The remaining notes are on the crystal's structure and ground state.", "Sm is calculated as trivalent, with its 4f electrons held in the core, so their moment and levels are left out. Its PAW file is pslibrary's, regenerated with an added f projector that was set by agreement with VASP.", "Sm's empty 4f level may really lie below the conduction band, and narrow the gap.", "The gap in r²SCAN is usually too narrow, unless a real 4f level lies inside it."], "structure": {"cell": {"a": 7.38, "b": 7.104, "c": 8.974}, "sites": [["Sm", "4c", 0.1087, 0.25, 0.0382], ["Se", "4c", 0.213, 0.25, 0.6308], ["Cl", "4c", 0.4438, 0.25, 0.1823], ["O", "4c", 0.2519, 0.25, 0.8145], ["O", "8d", 0.143, 0.5754, 0.0688]], "relaxed_in": "r²SCAN", "starting_structure": "a calculated one from the Materials Project"}, "values": {"electronic_permittivity": 3.02, "refractive_index": 1.74, "principal_refractive_indices": [1.695, 1.731, 1.79], "birefringence": 0.096, "reflectance_below_the_gap": 0.073, "electronic_polarisability_Å3_per_formula_unit": 11.3, "electronic_permittivity_tensor": [[2.87, 0, 0], [0, 3.0, 0], [0, 0, 3.21]], "born_charges_e": [{"site": "Sm", "mean": 4.16, "tensor": [[3.85, 0, -0.23], [0, 4.2, 0], [0.02, 0, 4.42]]}, {"site": "Se", "mean": 2.86, "tensor": [[2.22, 0, -0.74], [0, 2.96, 0], [-0.53, 0, 3.41]]}, {"site": "Cl", "mean": -1.29, "tensor": [[-1.49, 0, -0.58], [0, -0.76, 0], [-0.62, 0, -1.61]]}, {"site": "O1", "mean": -1.86, "tensor": [[-1.1, 0, 0.99], [0, -0.8, 0], [0.11, 0, -3.68]]}, {"site": "O2", "mean": -1.94, "tensor": [[-1.74, -0.24, -0.38], [-0.78, -2.8, -0.34], [-0.82, -0.52, -1.28]]}]}, "ground_state": {"method": "r²SCAN", "program": "our DFT code", "energy_above_hull_meV_per_atom": 0, "magnetic_order_without_4f_moments": "none"}, "run_times": {"this_property": ["Our DFT code, HSE06 single point (24 atoms, 8 k-points): 77 s on 16 vCPUs (AMD EPYC).", "Our DFT code, HSE06 DFPT permittivity and Born charges with their ground state (24 atoms, 8 k-points): 11 min on 16 vCPUs (AMD EPYC).", "Together these used 3.3 vCPU-hours."]}}